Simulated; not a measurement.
{"formula": "LaTiGe3", "space_group": "P6_3/mmc", "property": "Seebeck coefficient against doping and temperature", "of": {"carriers": "holes"}, "method": {"name": "Boltzmann equation at a constant relaxation time, on r²SCAN's bands with spin–orbit coupling", "program": "The DFT code and BoltzTraP2 26.3.1", "known_error": "In our tests on six undoped semimetals at 300 K, it had the wrong sign in four, and missed the measured coefficients by 9 to 177 μV/K. In later tests with the DFT code on ScAs and WSi₂, whose bands overlap by over 1 eV, it had the right signs, and missed their small coefficients by up to 7 μV/K. Our only test on a doped crystal whose bands overlap by over 0.1 eV in r²SCAN was Cu₃SbSe₄, which is really a semiconductor, and there it missed measured coefficients by up to 340 μV/K."}, "notes": ["Each mass is that of one parabolic band with as many holes and the same conductivity or Seebeck coefficient. Those are of the holes alone, and count the undoped crystal's own among them.", "The values without an axis are for grains of all orientations side by side.", "While one sign of carrier conducts, the coefficient depends on how the relaxation time changes with energy, and not on its length. The second set of values has scattering in proportion to the density of states, which in doped crystals missed measurements by more, nearly always falling short, and sometimes had the wrong sign. Among undoped semimetals it had the measured sign in CoSi, NbP, NbAs, TaAs and ScAs, but on r²SCAN's bands not in Fe₂VAl.", "Doping only moves the Fermi level in the static crystal's bands, which is crude at 10²¹ per cm³. Phonon drag and polarons are left out, and whether the crystal can be so doped or so heated isn't calculated."], "caution": "Some of these results are doubtful; see the notes after them.", "structure": {"cell": {"a": 6.298, "c": 5.945}, "sites": [["La", "2c", "1/3", "2/3", 0.25], ["Ti", "2a", 0, 0, 0], ["Ge", "6h", 0.8024, 0.6048, 0.25]], "relaxed_in": "r²SCAN", "starting_structure": "a calculated one from the Materials Project"}, "values": {"net_doping_per_cm3": [1e+18, 1e+19, 1e+20, 1e+21], "seebeck_coefficient_microvolt_per_K": {"300 K": [-6, -6, -5, 0], "600 K": [-11, -11, -10, -4], "900 K": [-14, -13, -13, -7]}, "seebeck_coefficient_with_scattering_by_density_of_states_microvolt_per_K": {"300 K": [3, 3, 4, 18], "600 K": [16, 16, 17, 30], "900 K": [28, 28, 29, 33]}, "seebeck_coefficient_by_axis_microvolt_per_K": {"a": {"300 K": [-9, -9, -7, -2], "600 K": [-16, -16, -15, -9], "900 K": [-19, -19, -18, -12]}, "c": {"300 K": [0, 0, 0, 4], "600 K": [-2, -2, -1, 5], "900 K": [-4, -4, -3, 3]}}, "conductivity_over_relaxation_time_1e18_per_ohm_m_s": {"300 K": [140, 140, 140, 140], "600 K": [150, 150, 150, 140], "900 K": [150, 150, 150, 150]}, "conductivity_over_relaxation_time_by_axis_1e18_per_ohm_m_s": {"a": {"300 K": [140, 140, 140, 140], "600 K": [150, 150, 140, 140], "900 K": [150, 150, 150, 140]}, "c": {"300 K": [150, 150, 150, 160], "600 K": [160, 160, 160, 160], "900 K": [160, 160, 160, 160]}}, "undoped_seebeck_coefficient_microvolt_per_K": {"300 K": -6, "600 K": -11, "900 K": -14}, "undoped_seebeck_coefficient_with_scattering_by_density_of_states_microvolt_per_K": {"300 K": 3, "600 K": 16, "900 K": 28}, "undoped_seebeck_coefficient_by_axis_microvolt_per_K": {"a": {"300 K": -9, "600 K": -16, "900 K": -19}, "c": {"300 K": 0, "600 K": -2, "900 K": -4}}, "undoped_conductivity_over_relaxation_time_1e18_per_ohm_m_s": {"300 K": 140, "600 K": 150, "900 K": 150}, "undoped_conductivity_over_relaxation_time_by_axis_1e18_per_ohm_m_s": {"a": {"300 K": 140, "600 K": 150, "900 K": 150}, "c": {"300 K": 150, "600 K": 160, "900 K": 160}}, "undoped_carriers_of_each_sign_per_cm3": {"300 K": 1.3e+21, "600 K": 1.3e+21, "900 K": 1.4e+21}, "fermi_level_below_the_valence_band_top_eV": {"300 K": [0.82, 0.82, 0.83, 0.91], "600 K": [0.83, 0.83, 0.84, 0.91], "900 K": [0.84, 0.84, 0.85, 0.92]}, "conductivity_mass_in_electron_masses": {"300 K": [0.44, 0.44, 0.44, 0.46], "600 K": [0.45, 0.45, 0.45, 0.48], "900 K": [0.46, 0.46, 0.46, 0.49]}, "seebeck_mass_in_electron_masses": {"300 K": [0.81, 0.81, 0.84, 0.75], "600 K": [0.71, 0.71, 0.71, 0.69], "900 K": [0.65, 0.65, 0.65, 0.64]}, "highest_power_factor_over_relaxation_time_1e10_W_per_m_K2_s": {"300 K": 0.002}, "doping_at_that_power_factor_per_cm3": {"300 K": 7e+20}, "seebeck_coefficient_at_that_power_factor_microvolt_per_K": {"300 K": 0}, "overlap_of_these_bands_eV": 1.12}, "ground_state": {"method": "r²SCAN", "program": "dft", "energy_above_hull_meV_per_atom": 0, "magnetic_order": "none"}, "notes_on_the_results": {"notes": ["The undoped crystal's own electrons and holes change the coefficient by 10 μV/K or more up to 10²¹ per cm³ at 300 K, up to 10²¹ at 600 K and up to 10²¹ at 900 K, and the second set's often at heavier doping and lower temperature too. Those values, of which some even have their sign reversed, hang on the overlap, and on giving electrons and holes the same relaxation time. HSE06 gives these bands no gap.", "The bands have an overlap of 1.12 eV, against an overlap of 1.08 eV without spin–orbit coupling. A narrow gap or an overlap can change much with the method, and these results with it. r²SCAN puts empty f bands too low and filled ones too high, so these results would be unreliable if the narrow f bands of La lay near a band edge, which this calculation doesn't tell.", "Within 0.3 eV of their top, the valence bands have maxima at a point near k = (0.13, 0, 0.5) (6 valleys). Here k is in the reciprocal axes of the conventional cell. Valleys with a barrier of under 15 meV between them count as one.", "BoltzTraP2 interpolated the bands from 638 k-points that symmetry leaves distinct, and misses further points in and around the overlap by about 3 meV.", "If the real crystal has a gap, even HSE06 may leave it too narrow or closed, since the structure was relaxed without one, which can move the bonds that set it.", "The undoped values hang on the overlap, and the coefficient above all on the assumption that electrons and holes have the same relaxation time. At 300, 600 and 900 K the two sets disagree even in its sign, so the bands alone don't settle it.", "The highest power factor is sought among the dopings of 10¹⁷ to 10²¹ per cm³ that give the coefficient the carriers' own sign, and leave the Fermi level within 0.5 eV of the overlap. At 600 and 900 K there is no such doping. At 300 K its coefficient is under 100 μV/K in size, so the carriers' own conduction of heat would leave a poor thermoelectric."]}, "run_times": {"this_property": ["r²SCAN+SOC single point with band energies, 4 runs (10 atoms, 7×7×7 k-mesh): from 16 s (bands at 28 k-points) to 63 s (bands at 237 k-points) on 16 vCPUs (AMD EPYC), summing to 3.2 min.", "BoltzTraP2, band interpolation and Boltzmann transport (10 atoms, 17 bands, 638 irreducible k-points): 30 s on 4 vCPUs (Intel Xeon).", "BoltzTraP2, band interpolation and search for valleys (10 atoms, 17 bands, 638 irreducible k-points): 20 s on 4 vCPUs (Intel Xeon).", "Together these used 54 vCPU-minutes."]}}